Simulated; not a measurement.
{"formula": "Ba4SrFe3O12", "space_group": "Im-3m", "property": "magnetic ground state among collinear orders", "method": {"name": "r²SCAN+U (U = 2.5 eV on Fe)", "program": "dft", "known_error": "On oxides and halides with a U in our tests, it told rightly whether a magnet has a net moment or is an antiferromagnet in 158 of 184, missed measured ordered moments by 0.3 μB on average, and gave an order to 10 of 11 that really have none. Its competing phases and elements may have used any of our builds. Put on one zero, their energies agreed within 0.13 meV per atom in nine of ten, but about one magnetic run in fifty ended in another state."}, "notes": ["The moments are spins alone, and a site's is that within a sphere whose radius is about 0.4 of its atom's shortest bond.", "A label such as O2 counts that element's sites, in the structure's order.", "Moments that are too large can reverse the polarisation's sign, as they do in iron."], "caution": "Some of these results are doubtful; see the notes after them.", "values": {"magnetic_order": "ferromagnetic", "kind_of_order_is_decided_in_this_method": true, "net_moment_μB_per_formula_unit": 10.94, "magnetisation_T": 0.47, "site_moments_μB": {"Fe": 3.11, "O2": 0.06}, "spin_polarisation_at_fermi_level_percent": -53, "list_of_orders": [{"order": "parallel spins", "energy_meV_per_magnetic_atom": 0}, {"order": "spins opposed in 1/6 of the Fe–Fe pairs at 4.09 Å and 1/3 at 5.79 Å", "energy_meV_per_magnetic_atom": 42}, {"order": "spins opposed in 1/3 of the Fe–Fe pairs at 4.09 Å and 2/3 at 5.79 Å", "energy_meV_per_magnetic_atom": 78}, {"order": "spins opposed in 1/3 of the Fe–Fe pairs at 4.09 Å and half at 5.79 Å", "energy_meV_per_magnetic_atom": 80}, {"order": "spins opposed in all of the Fe–Fe pairs at 4.09 Å and none at 5.79 Å", "energy_meV_per_magnetic_atom": 218}]}, "structure": {"cell": {"a": 8.183}, "sites": [["Ba", "8c", 0.25, 0.25, 0.25], ["Sr", "2a", 0, 0, 0], ["Fe", "6b", 0, 0.5, 0.5], ["O", "12d", 0.25, 0, 0.5], ["O", "12e", 0.2832, 0, 0]], "relaxed_in": "r²SCAN+U (U = 2.5 eV on Fe)", "starting_structure": "a calculated one from the Alexandria database"}, "ground_state": {"method": "r²SCAN+U", "program": "dft", "energy_above_hull_meV_per_atom": 93}, "notes_on_the_results": {"notes": ["By their coarse meshes of k-points, the list's energies can be several meV off.", "The polarisation is averaged over about 0.1 eV, and is negative since it favours the minority spin.", "The pairs that O bridges at over 140° are Fe–O–Fe at 4.09 Å (180°).", "This is the lowest state found from 15 collinear starts. The list's distances and energies, per Fe, are from rougher runs with fewer k-points, on the structure relaxed from parallel spins. With the two compared states relaxed and with the full k-points, the best other state of short period (spins opposed in 1/3 of the pairs at 4.09 Å and 2/3 at 5.79 Å) lies 71 meV per Fe higher. An order that turns over less often, as with two layers up and two down, or unevenly, as with one spin in four, lies closer to parallel spins, at +45 meV per Fe with the full k-points, but isn't counted as the best other state. The list leaves out further states, from +151 up.", "The electrons with a U may settle in several states, and this is the lowest that a search found in this cell.", "It isn't a half-metal: the minority spin has a gap of 1.54 eV, but the Fermi level lies 0.11 eV below it.", "The crystal comes out as a metal with its U, which suits insulators: a U favours moments, and an order of charges or orbitals that would open a gap can be missed."]}}